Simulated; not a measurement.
{"formula": "Hf2Mn2In", "space_group": "Cmmm", "property": "altermagnetism and spin splitting", "method": {"name": "r²SCAN", "program": "dft", "known_error": "Its classing of a given order agreed with a second analysis for all 137 antiferromagnets in our tests, so it is as sure as the calculated order and structure."}, "notes": ["These values belong to the calculated collinear order, which may well not be the real one, and another order would have others.", "The values leave out spin–orbit coupling.", "The remaining notes are on the crystal's structure and ground state.", "r²SCAN can give a metal moments that are too large, or that the real one lacks, and can choose the wrong order.", "r²SCAN's large moments on Mn made several metals' volumes over 5% too large in our tests."], "caution": "The crystal's structure or ground state is in some doubt; see the notes after the results.", "structure": {"cell": {"a": 4.398, "b": 13.776, "c": 3.134}, "sites": [["Hf", "4i", 0, 0.1305, 0], ["Mn", "4j", 0, 0.3016, 0.5], ["In", "2c", 0.5, 0, 0.5]], "relaxed_in": "r²SCAN", "starting_structure": "a calculated one from the Alexandria database"}, "values": {"is_altermagnet": false, "largest_spin_moment_within_a_sphere_μB": 3.42}, "ground_state": {"method": "r²SCAN", "program": "dft", "energy_above_hull_meV_per_atom": 133, "magnetic_order": "antiferromagnetic"}, "notes_on_the_results": {"notes": ["In the calculated order, spins are parallel out to 5.40 Å, and opposed in all of the Mn–Mn pairs at 5.47 Å and in none at 6.27 Å. The real crystal's pattern can be another.", "It isn't an altermagnet, since a translation takes one spin's atoms to the other's, which makes the two spins' bands the same at every k-point. None of the orders that were searched is one.", "The remaining notes are on the crystal's structure and ground state.", "The crystal's relaxation moved far from the starting structure.", "Another structure of this formula, one built by analogy with a form of Hf₂Ni₂In, in space group P4/mbm, lies 62 meV per atom below the crystal."]}}